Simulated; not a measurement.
{"material": "amorphous Zr₁O₁.₄₅N₀.₃₆ on 4H-SiC", "family": "amorphous insulators on GaN and silicon carbide", "design": {"channel": "4H-SiC", "host": "Zr", "guest": null, "share": 0.5, "nitrogen": 0.2}, "what": "one cell of amorphous Zr₁O₁.₄₅N₀.₃₆", "formula": "Zr36N14O51", "method": "Quenched from the melt with the learned potential PET-MAD, which also gave the vibrations, and relaxed with its cell in r²SCAN (our DFT code). The gap with vibrations is from one snapshot, so its difference from the gap at rest is noisy. A gap is at Γ. It passes over one filled level for every 20 anions, and up to as many empty ones that are spread over fewer than ten atoms. The optical permittivity is from r²SCAN in VASP.", "check_against_measurements": {"summary": "Barriers for holes were compared with 18 photoemission values from three groups, mostly of simple oxides on GaN. A change of insulator within one group's values was 0.63 eV off, against 1.03 eV for predicting no change, but among the metal oxides alone it was hardly better than predicting no change. Barriers for electrons failed the same check (1.6 eV off, no better than no change), and oxynitrides, the interface's own dipole and the other properties are unchecked.", "properties": {"barrier for holes": {"bar": "missed, with an error in a change of 0.63 eV, where 0.5 was allowed and predicting no change gives 1.03", "least_change_taken_as_resolved": "0.65 eV"}}, "failed": {"barrier for electrons": "an error in a change of 1.63 eV, against a bar of 0.50 and 1.60 for predicting no change"}}, "known_limit": "Against 12 measured cases on GaN and SiC, ten of this method's conduction edges were within about 0.8 eV, as often high as low. MgO's was about 3 eV too low, and that of an oxide of Al and Ti 1.5 eV too high. So a change in the barrier for electrons between insulators was no better than predicting none.", "caveats": ["By our own rule, a cell is partly crystallised if its cations' strongest Bragg peak is over half a perfect crystal's. Glassy ones have 0.15 to 0.4 of it, and some lie between.", "The hybrid's gaps of these glasses can miss those of real films by about 2 eV either way. Silica's is 9.9 eV against a measured 8.9 (Afanas'ev and Stesmans, 2000), and MgO's barriers on GaN are 2.3 eV for holes and 0.1 for electrons, against a measured 1.2 and 2.8 (Supardan and colleagues, 2019)."], "quench_ps": 13.8, "partly_crystallised": false, "density_g_cm3": 5.302, "optical_permittivity_zz": 5.286, "gap_ev": {"r2scan": 3.17, "hse06": 4.006, "dielectric_dependent_pbe0": 4.272, "dielectric_dependent_pbe0_with_vibrations": 4.012}, "cations": {"Zr": {"anions_around": 6.278, "median_bond_angstrom": 2.141}}, "largest_force_left_ev_angstrom": 0.256, "structure_from_learned_potential": {"lattice_angstrom": [[11.122, 0.0, 0.0], [0.0, 11.122, 0.0], [0.0, 0.0, 11.122]], "sites_fractional": [["Zr", 0.0024, 0.1271, 0.5675], ["Zr", 0.2049, 0.571, 0.3931], ["O", 0.4465, 0.0058, 0.415], ["Zr", 0.2147, 0.0874, 0.75], ["Zr", 0.0567, 0.6174, 0.6386], ["O", 0.9911, 0.8723, 0.3087], ["O", 0.6249, 0.5946, 0.6539], ["Zr", 0.2995, 0.7611, 0.1974], ["O", 0.8788, 0.9883, 0.5495], ["O", 0.3672, 0.7422, 0.6517], ["Zr", 0.724, 0.2252, 0.46], ["N", 0.13, 0.1514, 0.9149], ["O", 0.1611, 0.0912, 0.1996], ["Zr", 0.6985, 0.093, 0.7789], ["Zr", 0.705, 0.9214, 0.535], ["Zr", 0.5002, 0.1888, 0.9549], ["Zr", 0.5399, 0.6342, 0.9827], ["O", 0.7521, 0.1463, 0.9632], ["O", 0.1545, 0.6368, 0.2214], ["N", 0.5644, 0.4681, 0.0913], ["Zr", 0.9406, 0.1868, 0.9266], ["O", 0.6365, 0.0161, 0.2043], ["O", 0.0292, 0.8796, 0.8727], ["O", 0.0241, 0.7827, 0.5771], ["N", 0.3083, 0.2498, 0.4606], ["O", 0.3984, 0.6429, 0.1077], ["O", 0.5931, 0.2572, 0.8087], ["N", 0.0914, 0.9994, 0.6589], ["Zr", 0.4453, 0.3658, 0.3861], ["O", 0.8703, 0.4905, 0.1081], ["Zr", 0.4035, 0.8398, 0.5027], ["Zr", 0.2623, 0.3484, 0.6148], ["N", 0.0863, 0.4187, 0.3283], ["Zr", 0.3849, 0.4366, 0.1134], ["Zr", 0.7027, 0.5002, 0.2061], ["O", 0.361, 0.3019, 0.9757], ["O", 0.4365, 0.8854, 0.2192], ["O", 0.8207, 0.1088, 0.3329], ["N", 0.8772, 0.1641, 0.748], ["Zr", 0.7144, 0.7251, 0.754], ["Zr", 0.1916, 0.2552, 0.2892], ["O", 0.5695, 0.7819, 0.8616], ["O", 0.7239, 0.6364, 0.9271], ["O", 0.7089, 0.3633, 0.5837], ["Zr", 0.6103, 0.8341, 0.25], ["O", 0.9004, 0.6726, 0.773], ["N", 0.2238, 0.5356, 0.5766], ["O", 0.3544, 0.2021, 0.7029], ["O", 0.6516, 0.692, 0.1573], ["O", 0.3352, 0.7363, 0.8846], ["Zr", 0.8766, 0.542, 0.9239], ["O", 0.5463, 0.752, 0.4124], ["Zr", 0.2227, 0.0297, 0.035], ["Zr", 0.326, 0.5968, 0.7604], ["O", 0.1155, 0.2459, 0.6576], ["N", 0.1963, 0.8563, 0.0839], ["Zr", 0.7481, 0.1636, 0.1644], ["O", 0.953, 0.4753, 0.6045], ["N", 0.7799, 0.7509, 0.5667], ["Zr", 0.0679, 0.4997, 0.1395], ["O", 0.2215, 0.4981, 0.0265], ["O", 0.5752, 0.211, 0.1161], ["O", 0.3946, 0.0717, 0.0672], ["O", 0.0214, 0.6315, 0.0026], ["O", 0.8992, 0.2798, 0.5053], ["O", 0.0297, 0.6154, 0.4418], ["O", 0.3584, 0.9829, 0.63], ["Zr", 0.9307, 0.451, 0.4192], ["Zr", 0.1763, 0.3427, 0.9283], ["Zr", 0.6591, 0.6189, 0.4785], ["O", 0.7613, 0.326, 0.272], ["O", 0.5586, 0.863, 0.6294], ["N", 0.3708, 0.274, 0.2302], ["O", 0.2897, 0.968, 0.8664], ["O", 0.3449, 0.4956, 0.3005], ["N", 0.9762, 0.3662, 0.8875], ["N", 0.4798, 0.5264, 0.8436], ["O", 0.9227, 0.1168, 0.114], ["O", 0.0721, 0.141, 0.3991], ["O", 0.7496, 0.8656, 0.3624], ["Zr", 0.4463, 0.1317, 0.5536], ["Zr", 0.4668, 0.0976, 0.2355], ["Zr", 0.1379, 0.7573, 0.938], ["Zr", 0.4318, 0.8743, 0.7872], ["N", 0.6435, 0.1076, 0.5881], ["O", 0.253, 0.4218, 0.7873], ["O", 0.4573, 0.3935, 0.5863], ["O", 0.5904, 0.4871, 0.3659], ["N", 0.8105, 0.5889, 0.3675], ["O", 0.7596, 0.4442, 0.8014], ["Zr", 0.9062, 0.7565, 0.4216], ["Zr", 0.5798, 0.4229, 0.728], ["O", 0.7652, 0.9157, 0.7513], ["Zr", 0.8683, 0.3464, 0.7005], ["O", 0.1231, 0.3224, 0.1182], ["Zr", 0.9538, 0.8872, 0.7071], ["Zr", 0.989, 0.0417, 0.2719], ["O", 0.555, 0.2138, 0.3827], ["O", 0.2867, 0.7489, 0.3913], ["O", 0.5326, 0.033, 0.8508], ["O", 0.1481, 0.6472, 0.7882]]}, "structure_after_r2scan": {"lattice_angstrom": [[11.176, -0.039, -0.232], [-0.039, 10.762, -0.448], [-0.232, -0.448, 11.211]], "sites_fractional": [["Zr", 0.0177, 0.1062, 0.5189], ["Zr", 0.194, 0.5527, 0.4037], ["O", 0.531, 0.9649, 0.4564], ["Zr", 0.2364, 0.0847, 0.7296], ["Zr", 0.0547, 0.6367, 0.6551], ["O", 0.9949, 0.8638, 0.3203], ["O", 0.636, 0.5889, 0.656], ["Zr", 0.2754, 0.7484, 0.2049], ["O", 0.8787, 0.9876, 0.5428], ["O", 0.3763, 0.7502, 0.6734], ["Zr", 0.732, 0.2293, 0.44], ["N", 0.1609, 0.1564, 0.8978], ["O", 0.1478, 0.0853, 0.1504], ["Zr", 0.7184, 0.1427, 0.7908], ["Zr", 0.6978, 0.9247, 0.5494], ["Zr", 0.4957, 0.208, 0.9609], ["Zr", 0.5457, 0.6434, 0.9751], ["O", 0.7847, 0.2185, 0.9769], ["O", 0.1303, 0.635, 0.2406], ["N", 0.565, 0.4618, 0.0668], ["Zr", 0.9778, 0.1568, 0.952], ["O", 0.6336, 0.006, 0.2072], ["O", 0.032, 0.9476, 0.9031], ["O", 0.0144, 0.7972, 0.5949], ["N", 0.2509, 0.356, 0.4349], ["O", 0.3992, 0.6498, 0.1112], ["O", 0.5744, 0.2745, 0.8219], ["N", 0.1019, 0.0063, 0.6366], ["Zr", 0.4282, 0.369, 0.3821], ["O", 0.8463, 0.4483, 0.1199], ["Zr", 0.4124, 0.822, 0.5177], ["Zr", 0.2624, 0.3673, 0.6165], ["N", 0.0525, 0.4146, 0.3138], ["Zr", 0.3899, 0.4587, 0.1235], ["Zr", 0.6892, 0.4948, 0.2057], ["O", 0.3577, 0.3202, 0.9815], ["O", 0.4131, 0.9019, 0.2369], ["O", 0.8549, 0.1055, 0.3117], ["N", 0.9115, 0.1373, 0.7733], ["Zr", 0.7274, 0.7354, 0.7537], ["Zr", 0.1716, 0.2585, 0.2632], ["O", 0.6165, 0.7969, 0.8883], ["O", 0.7169, 0.5824, 0.8813], ["O", 0.7254, 0.4041, 0.5003], ["Zr", 0.5959, 0.8317, 0.2725], ["O", 0.9128, 0.7477, 0.795], ["N", 0.2206, 0.5638, 0.5986], ["O", 0.3539, 0.2144, 0.6771], ["O", 0.6455, 0.6924, 0.158], ["O", 0.3989, 0.7505, 0.9098], ["Zr", 0.8264, 0.4517, 0.9416], ["O", 0.5426, 0.7253, 0.4181], ["Zr", 0.2203, 0.9967, 0.9994], ["Zr", 0.3182, 0.6232, 0.7816], ["O", 0.1105, 0.2561, 0.6374], ["N", 0.1663, 0.8313, 0.0783], ["Zr", 0.7535, 0.1467, 0.1559], ["O", 0.9465, 0.4859, 0.6278], ["N", 0.7758, 0.746, 0.5685], ["Zr", 0.0379, 0.4925, 0.1443], ["O", 0.2071, 0.4893, 0.0631], ["O", 0.5785, 0.1998, 0.1178], ["O", 0.391, 0.066, 0.045], ["O", 0.958, 0.6079, 0.0098], ["O", 0.9026, 0.2612, 0.5153], ["O", 0.0231, 0.6117, 0.4627], ["O", 0.3788, 0.9897, 0.6178], ["Zr", 0.9172, 0.4523, 0.4341], ["Zr", 0.1804, 0.3512, 0.929], ["Zr", 0.666, 0.5969, 0.4799], ["O", 0.7447, 0.3064, 0.2731], ["O", 0.5757, 0.8447, 0.6567], ["N", 0.3579, 0.2643, 0.2297], ["O", 0.3025, 0.9577, 0.8385], ["O", 0.3404, 0.5174, 0.2975], ["N", 0.9891, 0.3717, 0.8892], ["N", 0.4702, 0.5267, 0.8304], ["O", 0.8999, 0.0489, 0.0854], ["O", 0.1033, 0.1218, 0.3661], ["O", 0.7444, 0.8625, 0.3729], ["Zr", 0.4852, 0.1339, 0.5602], ["Zr", 0.4619, 0.0905, 0.2131], ["Zr", 0.0391, 0.7557, 0.9498], ["Zr", 0.4718, 0.8821, 0.8053], ["N", 0.6632, 0.1368, 0.6023], ["O", 0.2314, 0.443, 0.7926], ["O", 0.4696, 0.3737, 0.5765], ["O", 0.5687, 0.4825, 0.3356], ["N", 0.8079, 0.5875, 0.3602], ["O", 0.7699, 0.3546, 0.7669], ["Zr", 0.9029, 0.7629, 0.4347], ["Zr", 0.5833, 0.4306, 0.7278], ["O", 0.7658, 0.9453, 0.7456], ["Zr", 0.9425, 0.3182, 0.7142], ["O", 0.0749, 0.2992, 0.0962], ["Zr", 0.9521, 0.9339, 0.7217], ["Zr", 0.0015, 0.0102, 0.2342], ["O", 0.531, 0.198, 0.3936], ["O", 0.2838, 0.7513, 0.399], ["O", 0.5608, 0.0512, 0.8582], ["O", 0.1444, 0.6846, 0.8239]]}, "run_times": ["r²SCAN and HSE06 on the channel's crystal in our DFT code (8 atoms): 8 s on 16 vCPUs (Intel Xeon).", "melt, quench and vibrations of the glass with PET-MAD, 6 runs (101 atoms): 2,112 to 2,162 s each on 4 vCPUs (AMD EPYC).", "r²SCAN relaxation of the glass in our DFT code, 6 runs (101 atoms): 88 to 740 s each on 16 vCPUs (AMD EPYC).", "levels of the glass in our DFT code, once with HSE06 and twice with dielectric-dependent PBE0, 6 runs (101 atoms): 194 to 850 s each on 16 vCPUs (AMD EPYC, Intel Xeon).", "melt and quench of the insulator on the channel with PET-MAD, 10 runs (275 atoms): 688 to 2,676 s each on 16 vCPUs (AMD EPYC, Intel Xeon).", "r²SCAN relaxation of the stack in our DFT code, 10 runs (371 atoms): 179 to 554 s each on 16 vCPUs (AMD EPYC, Intel Xeon)."]}